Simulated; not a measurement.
{"formula": "BaAuSn2As", "space_group": "Cmcm", "property": "Bader charges", "method": {"name": "r²SCAN+rVV10, with Bader's analysis of the density", "program": "our DFT code", "known_error": "In our tests on over 100 crystals, our DFT code's and VASP's mean charges of an element differed by 0.01 e in the median, and by about 0.3 e at most, in perchlorates, where our DFT code's match a calculation with all the electrons."}, "notes": ["A Bader charge is not an oxidation state: in a salt it's usually smaller, and in an alloy it also counts how the atoms share the space.", "Our own script averages the atoms' charges, and gives any maximum of the density on a bond between two like atoms of a non-metal or metalloid to those atoms.", "Electrons between the atoms, as in an electride, count as an atom's unless the density has a maximum there.", "The values leave out spin–orbit coupling."], "structure": {"cell": {"a": 4.558, "b": 14.913, "c": 8.349}, "sites": [["Ba", "4c", 0, 0.4343, 0.25], ["Au", "4c", 0, 0.7271, 0.25], ["Sn", "8f", 0, 0.1778, 0.0615], ["As", "4a", 0, 0, 0]], "relaxed_in": "r²SCAN+rVV10", "starting_structure": "a calculated one from the Alexandria database"}, "values": {"mean_charges_e": {"Ba": 1.33, "Au": -0.92, "Sn": 0.39, "As": -1.18}, "mean_basin_volumes_Å3": {"Ba": 28.0, "Au": 29.7, "Sn": 25.5, "As": 33.1}}, "ground_state": {"method": "r²SCAN+rVV10", "program": "our DFT code", "energy_above_hull_meV_per_atom": 101, "magnetic_order": "none"}, "run_times": {"this_property": ["Our DFT code, r²SCAN+rVV10 single point with Bader charges (10 atoms, 384 k-points): 19 s on 16 vCPUs (AMD EPYC)."]}}